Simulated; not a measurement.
{"formula": "Li4RhSbO6", "space_group": "C2", "property": "refractive index and optical absorption", "method": {"name": "r²SCAN by independent particles, moved to HSE06's gap, without excitons, local fields, phonons or spin–orbit coupling", "program": "dft", "known_error": "In our tests on 54 crystals with direct gaps over 1.2 eV, it missed the refractive index measured below the gap by 3% on average, while Abbe numbers were about a quarter too high, and absorption near the edge was often only half the measured."}, "notes": ["If p, d or f levels of Sb form a band edge, spin–orbit coupling mixes them, which can brighten a weak or forbidden transition, though not one that parity forbids.", "If this gap lies between the filled and the empty d levels of Rh, excitations within that shell can absorb light far below it.", "The onsets share the error of HSE06's gap. In our tests on 13 compounds of Ru, Rh or Os without moments, to which it gave under 2.3 eV, HSE06's gap was always wider than the measured one, by 0.35 eV on average.", "Coordinates of k are in the reciprocal axes of the conventional cell.", "The remaining notes are on the crystal's structure and ground state.", "In our tests on compounds of Rh, Ir, Pd, Pt or Au with oxygen or a halogen, the gap in r²SCAN was typically 30 to 50% narrower than HSE06's, which may itself be too wide."], "structure": {"cell": {"a": 5.179, "b": 8.983, "c": 5.114, "beta": 109.58}, "sites": [["Li", "2a", 0, 0, 0], ["Li", "2a", 0, 0.32, 0], ["Li", "2a", 0, 0.6794, 0], ["Li", "2b", 0, 0.1633, 0.5], ["Rh", "2b", 0, 0.831, 0.5], ["Sb", "2b", 0, 0.4978, 0.5], ["O", "4c", 0.2289, 0.6594, 0.736], ["O", "4c", 0.2428, 0.4917, 0.2696], ["O", "4c", 0.2452, 0.341, 0.7341]], "relaxed_in": "r²SCAN", "starting_structure": "a calculated one from the Open Quantum Materials Database"}, "values": {"refractive_index_at_long_wavelengths": 1.98, "electronic_permittivity": 3.93, "refractive_index_at_589_nm": 2.02, "refractive_index_at_589_nm_by_polarisation": {"perpendicular to the ab plane": 1.94, "along b": 2.06, "along a": 2.06}, "birefringence_at_long_wavelengths": 0.108, "birefringence_at_589_nm": 0.121, "abbe_number": 33, "onset_of_direct_absorption_at_1_per_μm_eV": 4.38, "onset_above_band_gap_eV": 0.17, "onset_of_direct_absorption_at_10_per_μm_eV": 4.52, "direct_absorption_at_589_nm_per_μm": 0, "efficiency_of_an_ideal_solar_cell_0.5_μm_thick_by_direct_absorption_percent": 0.0}, "ground_state": {"method": "r²SCAN", "program": "dft", "energy_above_hull_meV_per_atom": 0, "magnetic_order": "none"}, "notes_on_the_results": {"notes": ["Every transition is moved up by 1.59 eV, which makes the least direct gap 4.27 eV, as in HSE06. The band gap in HSE06 is 4.21 eV, and without phonons nothing is absorbed between the two.", "The transition across r²SCAN's least direct gap, at the zone-boundary point k = (0, 1, 0.5), is forbidden or nearly so: its Kane energy 2|p|²/m is under 0.01 eV. The first transition at that point whose mean Kane energy is 1 eV or more lies 2.35 eV higher.", "The polarisations' onsets lie close together: their spread, from where one reaches 1 per μm to where all do, is 0.04 eV.", "Up to 11 eV, the mean ε₂, smoothed by 0.1 eV, has peaks of 1.1 at 4.7 eV and 7.2 at 6.8 eV."]}, "run_times": {"this_property": ["HSE06 single point with band energies (12 atoms, 100 k-points, bands at 7 k-points): 30 s on 16 vCPUs (Intel Xeon).", "r²SCAN single point with independent-particle optics (12 atoms, 160 k-points, 80-point k-mesh for the optics, 74 bands, k·p interpolation between the k-points): 91 s on 4 vCPUs (Intel Xeon).", "r²SCAN single point with independent-particle optics (12 atoms, 160 k-points, 1 k-point for the optics, 23 empty bands): 47 s on 4 vCPUs (Intel Xeon).", "Together these used 17 vCPU-minutes."]}}